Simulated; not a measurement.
{"formula": "Ta2NbRh3", "space_group": "P4/mmm", "property": "optical response and colour of a metal", "method": {"name": "r²SCAN", "program": "dft", "known_error": "In our tests on 21 metals, its reflectance near 633 nm missed the measured one by 4 percentage points in the median, but by 19 to 28 in copper, TiN and AuAl₂, and in an earlier test by 38 in VN."}, "notes": ["The spectrum is that of independent particles, without local fields or spin–orbit coupling. The free electrons' damping isn't calculated, but taken as 0.1 eV. The transitions between bands are smeared by 0.1 eV, and their lifetimes, which would smooth peaks and dips, are left out.", "A reflectance is a flat surface's at normal incidence, and the colour is that of its mirror reflection in daylight. They and ε are means over polarisations. The film is free-standing and has that mean ε, and the sunlight is AM1.5G. The sphere is far smaller than the wavelength, and a value for a range is a mean over photon energy. The dip is the lowest clear local minimum from 390 to 750 nm, and its place is only rough.", "The lowest plasmon is taken as the first energy at which ε₁ rises through zero with an ε₂ under 2, or under 5 if that zero is sharp. The strongest peak of energy loss can lie far higher. Over 8 eV ε₁ often grazes zero, so the plasmon can be many eV wide, and another zero could have counted. Its energy hasn't been tested against measurement."], "values": {"unscreened_plasma_energy_of_free_electrons_eV": 7.18, "least_unscreened_plasma_energy_over_polarisations_eV": 6.91, "polarisation_of_plasmon_and_onset": "none, as they are those of the mean ε", "lowest_plasmon_eV": 10.14, "interband_onset_eV": null, "reflectance_percent": {"450 nm": 59, "550 nm": 61, "633 nm": 56, "650 nm": 55}, "permittivity_at_633_nm": {"ε1": 7.1, "ε2": 31}, "dip_in_reflectance": {"wavelength_nm": 740, "reflectance_percent": 51}, "interband_ε2": {"0.5 eV": 46, "0.75 eV": 27, "1 eV": 19, "1.25 eV": 18, "1.5 eV": 17, "2 eV": 32, "3 eV": 19, "5 eV": 13}, "colour_CIELAB": {"L*": 82, "a*": -3, "b*": 1, "C*": 3}, "sunlight_absorbed_by_an_opaque_piece_percent": 35, "daylight_through_a_10_nm_film_percent": 13, "width_of_hyperbolic_range_eV": 0.0, "absorption_of_a_small_sphere_in_water_um2_per_um3": {"400 to 700 nm": 10, "700 to 1350 nm": 5.8}, "mean_interband_ε2_from_800_to_2500_nm": 23}, "structure": {"cell": {"a": 2.855, "c": 11.495}, "sites": [["Ta", "2g", 0, 0, 0.3333], ["Nb", "1a", 0, 0, 0], ["Rh", "1d", 0.5, 0.5, 0.5], ["Rh", "2h", 0.5, 0.5, 0.1691]], "relaxed_in": "r²SCAN", "starting_structure": "a calculated one from the Alexandria database"}, "ground_state": {"method": "r²SCAN", "program": "dft", "energy_above_hull_meV_per_atom": 28, "magnetic_order": "none"}, "notes_on_the_results": {"notes": ["The free electrons' plasma energy is 7.18 eV (7.3 across c and 6.9 along c). The mean ε₁ first rises through zero at 1.53 eV, but with an ε₂ of 19 that is too damped to count as a plasmon. The lowest zero that is sharp, or has little loss, is the plasmon at 10.14 eV.", "Up to 8 eV, the mean ε₂ of the transitions between bands has a local peak of 32 at 2.1 eV. It is already over 1 at 0.3 eV, the lowest energy that is looked at, so no onset is given. A clear window, in which it stays under 1 just above the plasmon, is looked for only where the plasmon lies under 5 eV.", "At 633 nm, by axis, ε is 6.8 + 38i across c and 7.8 + 18i along c. Depending on the polarisation, it reflects 61% across c and 47% along c, a contrast of 14 points.", "Between 0.5 and 5 eV, a small sphere of it in water absorbs with its most prominent peak at 1.50 eV, where its cross-section for each volume is 9.5 μm² per μm³ and ε is −4.5 + 11i for the polarisation that absorbs most. By 5 eV that cross-section has risen further, to 44. The sphere's plasmon needs ε₁ near −3.5 and a small ε₂.", "From 3.13 eV to 4.67 eV, ε₁ is negative for one polarisation and positive for another, and that is the widest of several such stretches. But to count as hyperbolic it has to be larger in size than ε₂ in both, and no such range is 0.05 eV wide. Within that stretch it comes nearest at 3.68 eV, where ε is −5.9 + 15i across c and 4.3 + 14i along c."]}, "run_times": {"this_property": ["r²SCAN single point with independent-particle optics (6 atoms, 676 k-points, 338-point k-mesh for the optics, 107 bands, k·p interpolation between the k-points): 1.7 min on 4 vCPUs (Intel Xeon)."]}}